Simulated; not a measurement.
{"formula": "Zr2Ga", "space_group": "I4/mcm", "property": "relaxed structure and ground state", "method": {"name": "r²SCAN0", "program": "dft", "in_general": "The crystal is relaxed with density functional theory in a plane-wave PAW code, using r²SCAN0, a hybrid of r²SCAN with a quarter of exact exchange, with spin. DFT starts from a learned potential's guess (PET-MAD or PET-OMat) where that lies near the starting structure, and from the starting structure too where the guess goes far. A few collinear magnetic orders are tried wherever a moment survives, and the relaxation keeps the starting symmetry unless such an order lowers it. All this is at 0 K, for perfectly ordered crystals, without zero-point energy, spin–orbit coupling, a Hubbard U or long-range dispersion forces. Here r²SCAN relaxes each crystal first and searches its magnetic orders. r²SCAN0 then relaxes it again on a coarser k-mesh, and its energy is corrected to the usual mesh by the change that r²SCAN shows between the two. In HSE06, where we tested it, that leaves an error of about 2 meV per atom in an insulator, and up to 20 in a metal. Where both functionals give a crystal no moments and a gap of over 0.15 eV, and r²SCAN shows that the coarser mesh displaces its structure, that is corrected in the same way."}, "notes": ["r²SCAN0 began from r²SCAN's result, and ran on a coarser k-mesh. Its energy is corrected to the usual mesh by the change that r²SCAN shows between the two, which in a metal leaves it uncertain by 5 to 20 meV per atom."], "values": {"volume_Å3_per_atom": 20.3, "density_g_per_cm3": 6.88, "formation_energy_eV_per_atom": -0.559, "band_gap_eV": 0.0, "magnetic_order": "none"}, "structure": {"cell": {"a": 6.705, "c": 5.419}, "sites": [["Zr", "8h", 0.1539, 0.6539, 0], ["Ga", "4a", 0, 0, 0.25]], "relaxed_in": "r²SCAN0", "starting_structure": "a measured one from the Crystallography Open Database", "before_relaxation": {"space_group": "I4/mcm", "cell": {"a": 6.708, "c": 5.437}, "sites": [["Zr", "8h", 0.1543, 0.6543, 0], ["Ga", "4a", 0, 0, 0.25]]}}, "measured": ["Measured at an unlisted temperature: a = 6.708 Å and c = 5.437 Å (Havinga et al., Journal of the Less-Common Metals 27, 169, 1972; COD 1524521). The relaxed volume is 0.4% smaller. In the measured cell, the relaxed fractional coordinates put every atom within 0.01 Å of its measured place."], "notes_on_the_results": {"notes": ["Relaxed Zr₂Ga: space group I4/mcm, 6 atoms in the primitive cell, 20.30 Å³ per atom, 6.88 g/cm³", "Neighbours: Zr has 4 Ga at 2.88 Å and 11 Zr at 2.92 to 3.59 Å. Ga has 2 Ga at 2.71 Å and 8 Zr at 2.88 Å.", "Formation energy: −0.559 eV per atom, from ω-Zr (space group P6/mmm; r²SCAN0 puts this form 18 meV per atom lower than hcp Zr) and α-Ga (space group Cmce).", "Magnetism: no moments. No lower state with moments came from a search in r²SCAN.", "r²SCAN had relaxed the crystal to 20.35 Å³ per atom.", "Band gap (r²SCAN0): none, so it is a metal."]}, "run_times": {"this_calculation": ["r²SCAN single point, 13 runs: from 3 s (6 atoms, 256 k-points, light settings) to 25 s (6 atoms, 256 k-points, spin-polarised, light settings) on 4 vCPUs, summing to 2.1 min.", "r²SCAN relaxation (6 atoms, 7×7×7 k-mesh, 7 steps): 12 s on 4 vCPUs (AMD EPYC).", "r²SCAN relaxation (6 atoms, 9×9×9 k-mesh, 4 steps): 7 s on 16 vCPUs (AMD EPYC).", "r²SCAN0 relaxation (6 atoms, 5×5×5 k-mesh, 4 steps): 1.7 min on 16 vCPUs (Intel Xeon).", "Together these used 38 vCPU-minutes."]}}